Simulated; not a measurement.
{"subject": "A step of wet etching: the Zn–S bond of Zn(OH)(H₂O)₂–SH, attacked in water by HBr, with 3 further water molecules", "context": "The cluster is a free molecule that stands for one site of ZnS, with no lattice to hold it. A metal starts with at most four neighbours here, fewer than it has in many solids, and so may react far more easily than its film. Its levels include its uptake of water, which is taken to be fast, so they aren't like for like with a nonmetal's. It can take up only the case's own few waters, which it shares with any second metal, so it may still have too few. The etchant is met in hydrobromic acid. Clusters and etchants are crossed systematically, so this needn't be a workable etch, and one step's rate isn't a film's etch rate.", "cluster_smiles": "[OH][Zn:1](<-[OH2])(<-[OH2])[SH:2]", "etchant_smiles": "[BrH:3]", "numbered_atoms": "1 is the centre, 2 leaves it, and 3 or an atom like it attacks. Protons on N, O, S and halogens are free to move, so the names are of the starting forms.", "total_charge": 0, "method": {"search": "A learned potential (OrbMol-v2), with a correction for the solvent that we fitted to DFT, searched at random for the complexes, intermediates and saddles, with protons passing directly or by way of the other molecules. It kept only paths on which the named etchant breaks the named bond, though a water may bind the centre too, and which leave the cluster's other bonds whole. So an attack by another of the molecules, on another bond or on a capping group may be faster. Most of that search ran on a quicker network that we taught to copy the potential, which then refined the lowest. A second search tried more of the waters on each metal, and other ways of sharing them and their protons, at the minima and saddles of the likelier paths, and a third did so again at those that then seemed to decide the barrier. DFT converged those that seemed clearly lower, and ωB97M-V chose among them. B3LYP-D4 binds each of a metal's ligands about 10 kJ/mol more weakly than ωB97M-V. That, and its liking for H₃O⁺, were then allowed for in choosing those forms, the paths and the side wells. All structures are closed shells, so no path by way of radicals, or of the solid's own electrons and holes, was searched.", "structures_and_vibrations": "B3LYP-D4 in PySCF, in a C-PCM continuum of water with SMD's radii (but at least 2 Å for metals), then converged the lowest candidates, followed each saddle downhill to both its ends by relaxations in short steps, and gave the vibrations, by differences of its forces. Its basis is def2-SVP on H to F, and def2-TZVP on heavier atoms without the main groups' f functions, with diffuse functions on N, chalcogens and halogens. Every structure, vibration and energy here is from DFT or beyond. ", "energies": "Final energies are single points by PySCF, in the def2-TZVPD basis with density fitting, in SMD's continuum of water at 25 °C, with SMD18's radii for Br and I and at least 2 Å for each metal. Elements past Kr have def2's scalar-relativistic core potentials, and there is no other relativity, no spin–orbit coupling and no counterpoise correction. The second continuum is C-PCM, with 1.2 times the van der Waals radii (1.32 Å for H, and at least 2.4 Å for metals) and no surface tensions. The values in a vacuum are on the same structures. There most ions with two or more negative charges don't bind their last electrons, which only the basis holds in. CCSD(T) is a composite estimate of its basis limit in a vacuum, with ωB97M-V's solvation energy added: Hartree–Fock in quadruple zeta, MP2's correlation extrapolated from triple and quadruple zeta (both by PySCF), and Psi4's DLPNO-CCSD(T) less its local MP2 in triple zeta, with its normal cut-offs, but for a tight one on pairs and looser ones on triples. The bases are jun-cc-pV(n+d)Z for H, B to F and Al to Cl, cc-pwCVnZ for the d block, and aug-cc-pwCVnZ less its highest diffuse shell for the heavier p block, with core potentials from Cu on. The d block's outer cores and the heavier p block's d shells are correlated, and other cores are frozen. On 14 small reactions of ours, the local approximation was 0.014 eV (0.6% of their mean size) from canonical CCSD(T) on average, and at most 0.04 eV (3%), and bound every complex a little too weakly.", "charges_and_bond_orders": "Charges, Wiberg's bond orders (both in intrinsic atomic orbitals) and frontier levels are ωB97M-V's in SMD. Atoms are numbered by their lines in that point's own structure, and angles are in degrees.", "free_energies": "A free energy adds to each method's energy the zero-point and thermal terms of a rigid rotor and harmonic oscillator, with Grimme's free-rotor entropy for soft modes, at 1 mol/L. Each state is the lowest arrangement that was found for it, with no symmetry number or entropy of conformers, so values are for one bond. Changes of conformer and of hydrogen bonds, the moves of protons away from an intermediate's centre or within the reactants' and products' complexes, and a metal's uptake of water are all taken to be fast.", "barriers_and_rates": "The barrier is the largest rise in free energy along the path, from the separate reactants, their complex, or any intermediate that is reached before that rise's top. B3LYP-D4, with estimated thermal terms, judges which minima off the path are so reached. But where such a minimum seemed deep enough to raise the barrier, and its way in lay within about 30 kJ/mol of that top, ωB97M-V at 25 °C settles it for all methods. Every method's barrier is along the path that is lowest by ωB97M-V, which needn't be its own lowest. Rates are Eyring's, with no tunnelling or recrossing. The continuum is that of pure water at 25 °C at every temperature, which is a rough stand-in for a hot or concentrated bath, and its own entropy is counted in the energy. Bringing molecules together costs a gas's entropy here, so a barrier from the separate reactants probably grows too fast with temperature, by roughly 15 kJ/mol in 100 K, and these rates give no reliable activation energy."}, "known_errors": "These calculations missed their check against measurements, in every method. On 31 measured rates of molecules in water, ωB97M-V's barriers are 13 kJ/mol (17%) off on average, which is over a hundredfold in rate. It orders 49 of 53 clearly different pairs of molecules' rates rightly, but its differences are about as far off as the measured ones are large. Against 19 etch rates of Si, Ge and their compounds, each taken as one site's barrier, it's 27 kJ/mol (30%) off, and orders only 16 of 21 clear pairs rightly, so it doesn't predict selectivities. Its 22 activation energies are 30 kJ/mol (51%) too low on average. No molecule tested an oxidation, fluoride's attack on Si, or any bond of Si or Ge but Si–O, and nothing tested HfO₂, ZrO₂, a low-k film or any III–V compound but AlN. For metals, ωB97M-V's barriers are 15 kJ/mol (29%) too low on average for eight exchanges on dissolved Al and Ga. Against nine etch rates of metals' oxides they are 44 (54%) too low, and order only 8 of 14 clear pairs rightly. In our own tests, three new searches in place of the one, with an earlier and less thorough way of following them up, moved 102 barriers by 4 kJ/mol (6%) on average, 13 of them by over 10, and by at most 26. Converging and vibrating the structures again in a triple-zeta basis on every atom moved 21 smaller cases' barriers by 1.2 kJ/mol (1.4%) on average, and by at most 4. The forces leave out the grid's response. Adding it, on a finer grid, moved 34 structures' free energies by 0.3 kJ/mol on average (0.4% of a typical barrier), and by at most 3.", "separate_reactants": {"about": "The zero of every level is the cluster alone at 1 mol/L, and the etchant together with its waters at 1 mol/L, each in the continuum. That leaves out the coming together of Br⁻ and H₃O⁺ from a dilute bath, whose free energy is +25 kJ/mol by ωB97M-V at 1 mol/L, from three waters round each. Its metal has taken up no more water there, so the other levels include any that it then binds.", "cluster": {"centre": "Zn2", "centre's_charge": 1.46, "centre's_neighbours": [{"atoms": "Zn2–S5", "group": "SH, which leaves", "length_ang": 2.273, "bond_order": 0.38, "charge": -0.83, "hydrogen_bonds_accepted": 0}, {"atoms": "Zn2–O1", "group": "OH", "length_ang": 1.907, "bond_order": 0.23, "charge": -1.22, "hydrogen_bonds_accepted": 0, "angle_from_the_leaving_atom": 132}, {"atoms": "Zn2–O3", "group": "OH₂", "length_ang": 2.135, "bond_order": 0.09, "charge": -0.81, "hydrogen_bonds_accepted": 0, "angle_from_the_leaving_atom": 114}, {"atoms": "Zn2–O4", "group": "OH₂", "length_ang": 2.138, "bond_order": 0.09, "charge": -0.81, "hydrogen_bonds_accepted": 0, "angle_from_the_leaving_atom": 108}], "highest_filled_eV": -8.79, "lowest_empty_eV": 0.65}, "etchant_with_its_waters": {"molecules": "Br⁻ + H₃O⁺ + 2 H₂O", "highest_filled_eV": -9.061}}, "mechanism": "direct: no adduct of the new group was found to lie on the path", "lowest_path_found": [{"point": "the reactants' complex", "molecules": "ZnH₇SO₃⁺ + Br⁻ + 3 H₂O", "free_energy_at_25_C_kJ_per_mol": {"ωB97M-V": -59.4, "PBE0-D3(BJ)": -61.3, "r²SCAN-D4": -57.3, "LC-ωPBE-D3(BJ)": -55.6, "ωB97M-V in C-PCM": -72.7}, "energy_without_thermal_terms_by_ωB97M-V_kJ_per_mol": -132.0, "centre": "Zn2", "centre's_charge": 1.47, "centre's_neighbours": [{"atoms": "Zn2–S5", "group": "SH, which leaves", "length_ang": 2.256, "bond_order": 0.41, "charge": -0.82, "hydrogen_bonds_accepted": 0}, {"atoms": "Zn2–O1", "group": "OH₂", "length_ang": 2.059, "bond_order": 0.12, "charge": -0.84, "hydrogen_bonds_accepted": 0, "angle_from_the_leaving_atom": 117}, {"atoms": "Zn2–O3", "group": "OH₂", "length_ang": 2.074, "bond_order": 0.11, "charge": -0.83, "hydrogen_bonds_accepted": 0, "angle_from_the_leaving_atom": 120}, {"atoms": "Zn2–O4", "group": "OH₂", "length_ang": 2.033, "bond_order": 0.14, "charge": -0.86, "hydrogen_bonds_accepted": 0, "angle_from_the_leaving_atom": 120}]}, {"point": "saddle 1", "what": "Between the two ends of its descents, Zn2–Br6 forms and Zn2–S5 breaks.", "unstable_mode_per_cm": "95i", "that_mode_mostly_changes": ["Zn2–S5"], "free_energy_at_25_C_kJ_per_mol": {"ωB97M-V": -18.0, "PBE0-D3(BJ)": -10.1, "r²SCAN-D4": -11.7, "LC-ωPBE-D3(BJ)": -7.0, "ωB97M-V in C-PCM": -36.7}, "energy_without_thermal_terms_by_ωB97M-V_kJ_per_mol": -84.3, "centre": "Zn2", "centre's_charge": 1.5, "centre's_neighbours": [{"atoms": "Zn2–S5", "group": "SH, which leaves", "length_ang": 3.018, "bond_order": 0.08, "charge": -0.81, "hydrogen_bonds_accepted": 2}, {"atoms": "Zn2–O3", "group": "OH₂", "length_ang": 2.141, "bond_order": 0.11, "charge": -0.82, "hydrogen_bonds_accepted": 0, "angle_from_the_leaving_atom": 83}, {"atoms": "Zn2–O4", "group": "OH₂", "length_ang": 2.163, "bond_order": 0.1, "charge": -0.82, "hydrogen_bonds_accepted": 0, "angle_from_the_leaving_atom": 71}, {"atoms": "Zn2–Br6", "group": "Br", "length_ang": 2.483, "bond_order": 0.24, "charge": -0.83, "hydrogen_bonds_accepted": 0, "angle_from_the_leaving_atom": 168}, {"atoms": "Zn2–O7", "group": "OH₂", "length_ang": 2.111, "bond_order": 0.12, "charge": -0.84, "hydrogen_bonds_accepted": 0, "angle_from_the_leaving_atom": 92}, {"atoms": "Zn2–O8", "group": "OH₂", "length_ang": 2.157, "bond_order": 0.1, "charge": -0.8, "hydrogen_bonds_accepted": 0, "angle_from_the_leaving_atom": 78}]}, {"point": "the products' complex", "molecules": "ZnH₁₀O₅Br⁺ + HS⁻ + H₂O", "free_energy_at_25_C_kJ_per_mol": {"ωB97M-V": -26.4, "PBE0-D3(BJ)": -15.8, "r²SCAN-D4": -22.0, "LC-ωPBE-D3(BJ)": -13.8, "ωB97M-V in C-PCM": -48.6}, "energy_without_thermal_terms_by_ωB97M-V_kJ_per_mol": -88.4, "centre": "Zn2", "centre's_charge": 1.51, "centre's_neighbours": [{"atoms": "Zn2–S5", "group": "SH, which leaves", "length_ang": 4.647, "bond_order": 0, "charge": -0.81, "hydrogen_bonds_accepted": 2}, {"atoms": "Zn2–O1", "group": "OH₂", "length_ang": 2.182, "bond_order": 0.09, "charge": -0.8, "hydrogen_bonds_accepted": 0}, {"atoms": "Zn2–O3", "group": "OH₂", "length_ang": 2.129, "bond_order": 0.11, "charge": -0.83, "hydrogen_bonds_accepted": 0}, {"atoms": "Zn2–O4", "group": "OH₂", "length_ang": 2.161, "bond_order": 0.1, "charge": -0.82, "hydrogen_bonds_accepted": 0}, {"atoms": "Zn2–Br6", "group": "Br", "length_ang": 2.516, "bond_order": 0.23, "charge": -0.82, "hydrogen_bonds_accepted": 0}, {"atoms": "Zn2–O8", "group": "OH₂", "length_ang": 2.192, "bond_order": 0.09, "charge": -0.8, "hydrogen_bonds_accepted": 0}, {"atoms": "Zn2–O9", "group": "OH₂", "length_ang": 2.158, "bond_order": 0.11, "charge": -0.82, "hydrogen_bonds_accepted": 0}], "imaginary_modes_counted_as_real_per_cm": ["78i"]}], "barrier": {"at_25_C_kJ_per_mol": {"ωB97M-V": 58.9, "PBE0-D3(BJ)": 69.6, "r²SCAN-D4": 62.9, "LC-ωPBE-D3(BJ)": 67.8, "ωB97M-V in C-PCM": 53.4}, "range_over_the_methods_kJ_per_mol": 16.2, "that_range_as_percent_of_ωB97M-V's_barrier": 28, "by_ωB97M-V_it_runs": "from intermediate 1, a side well that is reached more easily than that top, to saddle 1", "its_parts_by_ωB97M-V_kJ_per_mol": {"energy_in_a_vacuum": 91.0, "the_continuum": -23.8, "zero_point_energy": -6.7, "thermal_enthalpy": 1.6, "minus_T_times_entropy": -3.2}, "the_same_rise_by_the_structures'_B3LYP-D4_kJ_per_mol": 71.0}, "rates": [{"celsius": 25, "barrier_by_ωB97M-V_kJ_per_mol": 58.9, "log10_of_the_rate_per_second_with_1_mol_per_L_of_etchant_with_its_parts_together": {"ωB97M-V": 2.5, "PBE0-D3(BJ)": 0.6, "r²SCAN-D4": 1.8, "LC-ωPBE-D3(BJ)": 0.9, "ωB97M-V in C-PCM": 3.4}}, {"celsius": 80, "barrier_by_ωB97M-V_kJ_per_mol": 58.3, "log10_of_the_rate_per_second_with_1_mol_per_L_of_etchant_with_its_parts_together": {"ωB97M-V": 4.2, "PBE0-D3(BJ)": 2.7, "r²SCAN-D4": 3.7, "LC-ωPBE-D3(BJ)": 2.9, "ωB97M-V in C-PCM": 5.1}}], "another_path": {"mechanism": "binding first: the metal takes a new group, beside its waters or in place of one, and the bond breaks afterwards", "points": ["the reactants' complex", {"point": "saddle 2", "what": "Between the two ends of its descents, Zn2–Br6 forms.", "unstable_mode_per_cm": "58i", "that_mode_mostly_changes": ["Zn2–Br6"], "free_energy_at_25_C_kJ_per_mol": {"ωB97M-V": -47.4, "PBE0-D3(BJ)": -43.4, "r²SCAN-D4": -41.9, "LC-ωPBE-D3(BJ)": -38.4, "ωB97M-V in C-PCM": -66.4}, "energy_without_thermal_terms_by_ωB97M-V_kJ_per_mol": -124.3, "centre": "Zn2", "centre's_charge": 1.45, "centre's_neighbours": [{"atoms": "Zn2–S5", "group": "SH, which leaves", "length_ang": 2.267, "bond_order": 0.4, "charge": -0.82, "hydrogen_bonds_accepted": 0}, {"atoms": "Zn2–O1", "group": "OH₂", "length_ang": 2.071, "bond_order": 0.13, "charge": -0.84, "hydrogen_bonds_accepted": 0, "angle_from_the_leaving_atom": 125}, {"atoms": "Zn2–O4", "group": "OH₂", "length_ang": 2.076, "bond_order": 0.12, "charge": -0.83, "hydrogen_bonds_accepted": 0, "angle_from_the_leaving_atom": 128}, {"atoms": "Zn2–Br6", "group": "Br", "length_ang": 3.1, "bond_order": 0.06, "charge": -0.82, "hydrogen_bonds_accepted": 2, "angle_from_the_leaving_atom": 90}, {"atoms": "Zn2–O9", "group": "OH₂", "length_ang": 2.156, "bond_order": 0.09, "charge": -0.83, "hydrogen_bonds_accepted": 0, "angle_from_the_leaving_atom": 105}]}, {"point": "intermediate 1", "what": "an intermediate with the bond whole, and a new group other than water on the metal", "molecules": "ZnH₅SO₂Br + 4 H₂O", "free_energy_at_25_C_kJ_per_mol": {"ωB97M-V": -76.9, "PBE0-D3(BJ)": -79.6, "r²SCAN-D4": -74.7, "LC-ωPBE-D3(BJ)": -74.8, "ωB97M-V in C-PCM": -90.0}, "energy_without_thermal_terms_by_ωB97M-V_kJ_per_mol": -151.5, "centre": "Zn2", "centre's_charge": 1.41, "centre's_neighbours": [{"atoms": "Zn2–S5", "group": "SH, which leaves", "length_ang": 2.304, "bond_order": 0.33, "charge": -0.8, "hydrogen_bonds_accepted": 1}, {"atoms": "Zn2–O3", "group": "OH₂", "length_ang": 2.095, "bond_order": 0.11, "charge": -0.85, "hydrogen_bonds_accepted": 0, "angle_from_the_leaving_atom": 108}, {"atoms": "Zn2–O4", "group": "OH₂", "length_ang": 2.068, "bond_order": 0.11, "charge": -0.86, "hydrogen_bonds_accepted": 0, "angle_from_the_leaving_atom": 107}, {"atoms": "Zn2–Br6", "group": "Br", "length_ang": 2.417, "bond_order": 0.27, "charge": -0.79, "hydrogen_bonds_accepted": 0, "angle_from_the_leaving_atom": 128}]}, {"point": "saddle 3", "what": "Between the two ends of its descents, Zn2–S5 breaks.", "unstable_mode_per_cm": "86i", "that_mode_mostly_changes": ["Zn2–S5"], "free_energy_at_25_C_kJ_per_mol": {"ωB97M-V": -16.3, "PBE0-D3(BJ)": -8.7, "r²SCAN-D4": -10.2, "LC-ωPBE-D3(BJ)": -5.5, "ωB97M-V in C-PCM": -34.7}, "energy_without_thermal_terms_by_ωB97M-V_kJ_per_mol": -84.1, "centre": "Zn2", "centre's_charge": 1.5, "centre's_neighbours": [{"atoms": "Zn2–S5", "group": "SH, which leaves", "length_ang": 3.052, "bond_order": 0.07, "charge": -0.81, "hydrogen_bonds_accepted": 2}, {"atoms": "Zn2–O3", "group": "OH₂", "length_ang": 2.139, "bond_order": 0.11, "charge": -0.82, "hydrogen_bonds_accepted": 0, "angle_from_the_leaving_atom": 81}, {"atoms": "Zn2–O4", "group": "OH₂", "length_ang": 2.149, "bond_order": 0.11, "charge": -0.83, "hydrogen_bonds_accepted": 0, "angle_from_the_leaving_atom": 70}, {"atoms": "Zn2–Br6", "group": "Br", "length_ang": 2.479, "bond_order": 0.24, "charge": -0.83, "hydrogen_bonds_accepted": 0, "angle_from_the_leaving_atom": 169}, {"atoms": "Zn2–O7", "group": "OH₂", "length_ang": 2.113, "bond_order": 0.12, "charge": -0.83, "hydrogen_bonds_accepted": 0, "angle_from_the_leaving_atom": 92}, {"atoms": "Zn2–O8", "group": "OH₂", "length_ang": 2.16, "bond_order": 0.1, "charge": -0.8, "hydrogen_bonds_accepted": 0, "angle_from_the_leaving_atom": 79}]}, "the products' complex"], "barrier_at_25_C_kJ_per_mol": {"ωB97M-V": 60.6, "PBE0-D3(BJ)": 71.0, "r²SCAN-D4": 64.5, "LC-ωPBE-D3(BJ)": 69.3, "ωB97M-V in C-PCM": 55.4}}, "net_reaction": {"about": "That bond's reaction with the neutral reagent, between separate molecules in the continuum with no explicit water, each at 1 mol/L but for water, which is pure. Against eight measured equilibria, ωB97M-V's net reactions are 28 kJ/mol (109%) too favourable for the four in which HF replaces a borate's OH, and 6 (47%) off on average for the rest.", "smiles": "Br + [OH][Zn](<-[OH2])(<-[OH2])[SH] >> S + [OH][Zn](<-[OH2])(<-[OH2])[Br]", "free_energy_at_25_C_kJ_per_mol": {"ωB97M-V": -71.1, "PBE0-D3(BJ)": -69.1, "r²SCAN-D4": -68.6, "LC-ωPBE-D3(BJ)": -69.6, "CCSD(T)": -69.6, "ωB97M-V in C-PCM": -70.4}, "energy_without_thermal_terms_by_ωB97M-V_kJ_per_mol": -72.8}, "other_saddles_or_held_points": {"about": "These are the structures' own B3LYP-D4 energies, with no thermal terms, above the reactants' complex. None is on the paths above.", "list": [{"between": ["intermediate 1", "an intermediate with the bond whole, and a new group other than water on the metal"], "is_a_saddle": true, "energy_kJ_per_mol": 54.7, "changing_bonds_ang": ["S–H 1.51", "O–H 1.41"]}, {"between": ["the products' complex", "an intermediate with the bond whole, and a new group other than water on the metal"], "is_a_saddle": true, "energy_kJ_per_mol": 63.6, "changing_bonds_ang": ["Zn–O 2.72", "Zn–S 2.64"]}]}, "starts_in_the_search": 10937, "series": ["Zn(OH)(H₂O)₂ bound to a chalcogen, in which what changes is the group that leaves", "Zn(OH)(H₂O)₂–SH with each etchant"], "structures_ang": {"the separate cluster": ["O 1.222 1.195 1.432", "Zn 0.555 -0.050 0.150", "O -1.248 -0.610 1.148", "O -0.659 1.051 -1.223", "S 1.553 -1.743 -0.993", "H 2.184 1.270 1.370", "H -1.761 -1.293 0.685", "H -1.098 -0.965 2.040", "H -1.018 1.875 -0.853", "H -0.192 1.317 -2.032", "H 0.461 -2.047 -1.723"], "the reactants' complex": ["O -1.228 0.918 0.926", "Zn -1.537 -0.829 -0.118", "O -2.108 0.040 -1.912", "O 0.356 -1.310 -0.680", "S -2.867 -2.377 0.845", "Br -0.987 3.071 -1.592", "O 1.370 0.845 1.668", "O 1.605 1.082 -1.068", "O 1.602 -1.906 1.629", "H -1.233 1.687 0.310", "H -3.065 0.018 -2.079", "H -1.844 0.995 -1.967", "H 0.853 -1.656 0.112", "H 0.847 -0.488 -0.937", "H -2.347 -3.413 0.154", "H 0.931 1.749 -1.335", "H 1.767 1.523 2.236", "H -0.315 0.925 1.326", "H 1.662 1.047 0.748", "H 2.366 1.221 -1.653", "H 1.652 -0.941 1.820", "H 2.523 -2.202 1.568"], "saddle 1": ["O -1.103 2.952 -0.675", "Zn -0.828 -0.644 0.306", "O -1.172 0.360 -1.554", "O -1.258 -2.460 -0.787", "S 1.670 -1.579 -1.107", "Br -3.031 -0.361 1.416", "O 0.136 1.100 1.005", "O 0.155 -1.770 1.861", "O 2.788 0.862 0.545", "H -1.921 3.380 -0.376", "H -0.616 3.638 -1.159", "H -1.998 0.083 -1.981", "H -1.426 -3.219 -0.205", "H -0.325 -2.565 -1.107", "H 2.237 -2.539 -0.345", "H 3.162 1.534 -0.046", "H -0.215 1.883 0.527", "H 1.119 1.107 0.862", "H 0.224 -1.278 2.697", "H -1.255 1.330 -1.398", "H 2.582 0.086 -0.044", "H 1.073 -1.902 1.563"], "the products' complex": ["O -1.823 1.908 1.239", "Zn -0.754 0.819 -0.320", "O 0.597 -0.030 -1.730", "O 0.750 0.574 1.213", "S 2.141 -2.696 -1.248", "Br -2.601 1.150 -1.996", "O 0.708 -2.124 1.430", "O 0.277 2.721 -0.679", "O -1.550 -1.048 0.411", "H -2.787 1.847 1.141", "H 0.886 -2.760 2.140", "H 0.162 -0.154 -2.589", "H -1.633 1.571 2.130", "H 1.614 0.911 0.929", "H -1.950 -1.574 -0.299", "H -0.300 3.488 -0.537", "H 0.583 2.803 -1.597", "H -0.837 -1.611 0.803", "H 0.889 -0.382 1.425", "H 1.237 -2.421 0.626", "H 1.081 -0.898 -1.547", "H 3.309 -2.095 -0.945"], "saddle 2": ["O -0.080 -0.799 1.356", "Zn -0.182 1.260 1.155", "O -1.903 -1.372 -0.639", "O 0.433 1.617 -0.796", "S -0.287 2.745 2.864", "Br 2.915 1.369 1.237", "O 0.389 -0.805 -2.006", "O 2.159 -1.522 -0.023", "O -2.220 1.058 0.484", "H -0.796 -1.205 0.815", "H -1.180 -1.298 -1.306", "H -2.482 -2.095 -0.922", "H 0.378 0.784 -1.339", "H 1.392 1.773 -0.678", "H -1.634 2.788 2.924", "H 2.730 -2.288 0.146", "H 0.657 -0.934 -2.928", "H 1.106 -1.190 -1.449", "H 0.751 -1.170 0.966", "H 2.660 -0.729 0.283", "H -2.309 0.228 -0.047", "H -2.497 1.783 -0.099"], "intermediate 1": ["O -2.146 -0.437 2.321", "Zn 1.149 0.878 1.203", "O -0.019 1.539 -0.406", "O 0.361 -1.019 1.443", "S 3.313 0.604 0.461", "Br 0.393 2.171 3.100", "O -2.266 -0.015 -0.407", "O 1.509 0.078 -2.192", "O -0.242 -1.750 -1.113", "H -2.377 -0.225 1.387", "H 0.411 1.186 -1.218", "H -0.912 1.112 -0.395", "H 0.405 -1.219 -1.635", "H -0.538 -0.922 1.854", "H 3.545 1.915 0.242", "H 0.186 -1.408 0.548", "H -1.720 -0.751 -0.772", "H -3.002 0.113 -1.024", "H 2.272 0.178 -1.574", "H -1.972 0.425 2.734", "H -0.214 -2.650 -1.471", "H 1.864 0.199 -3.086"], "saddle 3": ["O -2.153 -0.548 -2.681", "Zn -0.603 -0.090 0.696", "O -0.783 1.160 -1.031", "O -0.833 -1.810 -0.572", "S 2.066 -0.755 -0.626", "Br -2.890 0.013 1.646", "O 0.222 1.609 1.644", "O 0.309 -1.321 2.219", "O 2.754 1.923 0.856", "H -1.890 -0.682 -3.605", "H -3.123 -0.517 -2.692", "H -1.318 0.700 -1.721", "H 0.115 -1.818 -0.856", "H -1.344 -1.549 -1.372", "H 2.723 -1.626 0.169", "H 2.877 2.633 0.207", "H 1.170 1.803 1.396", "H 0.215 1.521 2.610", "H 1.196 -1.546 1.888", "H -1.250 1.987 -0.838", "H 2.681 1.087 0.317", "H -0.140 -2.174 2.344"]}, "run_times": ["search by a learned potential (OrbMol-v2) plus a model of solvation, 7 runs (11 to 22 atoms): 79 to 1,440 s each on 16 vCPUs (AMD EPYC, Intel Xeon).", "convergence of saddles, with the descents to their ends, by B3LYP-D4 in C-PCM water, in PySCF, 6 runs (22 atoms): 417 to 683 s each on 8 vCPUs (AMD EPYC, Intel Xeon).", "relaxation of the lowest candidates by B3LYP-D4 in C-PCM water, in PySCF, 5 runs (22 atoms): 192 to 393 s each on 8 vCPUs (AMD EPYC, Intel Xeon).", "vibrations by B3LYP-D4 in C-PCM water, in PySCF, 8 runs (22 atoms): 569 to 965 s each on 16 vCPUs (AMD EPYC, Intel Xeon).", "def2-TZVPD single points in PySCF, in four functionals in SMD water, and in ωB97M-V also in C-PCM and a vacuum, 15 runs (2 to 22 atoms): 16 to 1,183 s each on 4 vCPUs (AMD EPYC, Intel Xeon).", "relaxation of the lowest candidates by B3LYP-D4 in C-PCM water, in PySCF, 6 runs (2 to 11 atoms): 16 to 185 s each on 4 vCPUs (AMD EPYC).", "vibrations by B3LYP-D4 in C-PCM water, in PySCF, 5 runs (2 to 11 atoms): 7 to 271 s each on 4 vCPUs (AMD EPYC, Intel Xeon).", "search by a learned potential (OrbMol-v2) plus a model of solvation, 3 runs (2 to 10 atoms): 12 to 236 s each on 4 vCPUs (AMD EPYC, Intel Xeon)."]}